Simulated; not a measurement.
{"formula": "Mg5Au3", "space_group": "I4/mcm", "property": "electric field gradients and quadrupole couplings", "method": {"name": "r²SCAN", "program": "dft", "known_error": "These runs use's own PAW data, which differ from the ground state's."}, "notes": ["The gradients are for atoms at rest. Vzz is the tensor's principal value of largest size. A coupling is the size of eQVzz/h, for the isotope's tabulated quadrupole moment Q (Stone, IAEA, INDC(NDS)-0833, 2021). A site's number counts its element's sites in the structure's order.", "Spin–orbit coupling is left out, which can move the gradients at and beside Au. In our tests it moved some heavy elements' by next to nothing, and Bi's in Bi₂Se₃ by over half."], "caution": "Some of these results are doubtful; see the notes after them.", "values": {"sites": {"Mg1": {"Vzz_1e21_V_per_m2": -0.23, "asymmetry": 0.0, "isotope": "25Mg", "quadrupole_coupling_size_MHz": 1.09, "highest_NQR_line_MHz": 0.326}, "Mg2": {"Vzz_1e21_V_per_m2": -0.74, "asymmetry": 0.68, "isotope": "25Mg", "quadrupole_coupling_size_MHz": 3.58, "highest_NQR_line_MHz": 0.999}, "Au1": {"Vzz_1e21_V_per_m2": -35.8, "asymmetry": 0.0, "Vzz_axis": "along c (towards a neighbouring Au)", "isotope": "197Au", "quadrupole_coupling_size_MHz": 474, "highest_NQR_line_MHz": 237}, "Au2": {"Vzz_1e21_V_per_m2": -6.7, "asymmetry": 0.38, "Vzz_axis": "at right angles to c", "isotope": "197Au", "quadrupole_coupling_size_MHz": 88.7, "highest_NQR_line_MHz": 45.4}}}, "structure": {"cell": {"a": 10.586, "c": 5.344}, "sites": [["Mg", "4b", 0, 0.5, 0.25], ["Mg", "16k", 0.0806, 0.2204, 0], ["Au", "4a", 0, 0, 0.25], ["Au", "8h", 0.1615, 0.6615, 0]], "relaxed_in": "r²SCAN", "starting_structure": "a calculated one from the Alexandria database"}, "ground_state": {"method": "r²SCAN", "program": "dft", "energy_above_hull_meV_per_atom": 0, "magnetic_order": "none"}, "notes_on_the_results": {"notes": ["At Au2, a coarser mesh of k-points changes the gradient by 12%.", "By Löwdin's projections in the DFT code, Au1's d orbitals hold 9.80 electrons, and dxy + dx²−y² − (dxz + dyz)/2 − dz² is +0.07, with z along the axis of Vzz; Au2's d orbitals hold 9.83 electrons, and dxy + dx²−y² − (dxz + dyz)/2 − dz² is +0.01, with z along the axis of Vzz. These counts move charge from anions to cations, so they compare only between sites with like neighbours, and to about 0.03 electron. A positive imbalance makes Vzz more positive, but uneven p orbitals, which aren't counted, often outweigh it.", "The gradient at Au1 and Au2 is less sure than the known error says. Those of linear gold(I) were 11 to 38% too small, and those of square-planar gold(III) up to 1.9 mm/s off, most of all where the measured one is near zero.", "At Mg1 and Mg2, a coarser mesh of k-points may change the gradient by up to a quarter, or by 0.04 × 10²¹ V/m² where it is small.", "The remaining notes are on the crystal's structure and ground state.", "Learned potentials relaxed some other structures of this formula and put them higher, and DFT didn't calculate them, so one may still be lower."]}, "run_times": {"this_property": ["r²SCAN single point with electric field gradients (16 atoms, 648 k-points): 44 s on 4 vCPUs (Intel Xeon).", "r²SCAN single point with electric field gradients on a coarser k-mesh as a check (16 atoms, 320 k-points): 47 s on 4 vCPUs (Intel Xeon).", "r²SCAN single point (16 atoms, 320 k-points): 42 s on 4 vCPUs (AMD EPYC).", "Together these used 8.9 vCPU-minutes."]}}